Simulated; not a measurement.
{"fragment": "Cl", "formula": "Cl", "covered_by": "Cu*, 32 in the cell, or 21.9 a nm²", "face": "θ-CuAl₂(001)", "about": "Part of a network of reactions for the thermal atomic layer deposition of CuAl2 on itself. The slab was cut from the crystal at rev-vdW-DF2's lattice (a = 6.044, c = 4.870 Å), and is 7.1 Å thick, with its lowest 55% of atoms held and Al outermost. In rev-vdW-DF2 it had the lowest surface energy of 29 endings of 9 low-index faces that aren't polar, each in its smallest cell, at chemical potentials midway between those of the film's equilibria with its two neighbouring solids. In rev-vdW-DF2's tests of this slab with Cl, CO and an adatom, a finer k-mesh than the energies' moved an energy of adsorption by up to 0.07 eV (5.8%), a wider cell (where the site was the same) by 0.02 eV (1.8%), and more held layers by 0.10 eV (8.0%), where the percentages are of those energies' mean size. The film is taken to be this form of the crystal, though it may grow in another, or be amorphous.", "method": "Plane-wave PAW DFT in our DFT code. rev-vdW-DF2 made the structures and vibrations, from starts that learned potentials proposed, and r²SCAN+rVV10, optB88-vdW and RPBE are single points on those structures. optB88-vdW is close kin to rev-vdW-DF2, so their agreement shows little. RPBE has no dispersion, so it binds large fragments too weakly, to the slab and to each other. A star marks what is adsorbed. Energies are electronic, with no zero-point energy unless they say so. PET-MAD ran with D3 dispersion. The slab is Al64Cu24, with its lowest 48 atoms held, in a cell of 1.46 nm² by 25 Å, with a dipole correction. Its k-mesh is 3×3 for structures and 3×3 for energies, which are extrapolated from a Gaussian smearing of 0.2 eV. Each energy had a search for lower electronic states. rev-vdW-DF2's also tested for a magnet, and the other methods have spin only where it found one. In a bond or a structure the slab's atoms are marked (s) and the layer's (l), and z is from the slab's highest atom under the layer alone. Atoms count as bonded within 1.22 times the sum of their covalent radii plus 0.1 Å, and hollows of different stacking aren't told apart. Wavenumbers are with the slab held still, so by the reduced mass the stretch of a bond to one of its atoms is too low, by up to about half where that atom is much the lighter. The layer is held still too, so the stretch of a heavy atom's bond to one of its light atoms can be several times too low. The layer serves as the surface. Its atoms stay near their places in the lowest arrangement found in which all touch the slab, and none of the slab's moves by over about 1.8 Å. Each energy is taken against that layer alone. Whatever the equation names is added to the whole layer. Whether such a layer would form, or last at a process's temperature, isn't tested here.", "the_layer_alone_in_rev-vdW-DF2": {"copies_by_their_bonds": {"Cu to 2 Al": 9, "Cu to 4 Al and 1 Cu": 8, "Cu to 1 Al": 6, "Cu to 3 Al": 5, "Cu to 7 Al and 1 Cu": 2, "Cu to 6 Al and 1 Cu": 1, "Cu to 6 Al and 2 Cu": 1}, "contacts_of_bonding_length_between_copies": {"Cu–Cu": 73}, "it_rebuilds_the_face": "It moves atoms of the slab by up to about 1.6 Å."}, "known_errors": ["Against 9 binding energies of H, O and small molecules on Ru, Rh and Ir, derived from measurements, the mean absolute error was 0.33 eV (29% of the mean size) in rev-vdW-DF2, 0.49 (43%) in r²SCAN+rVV10, 0.33 (29%) in optB88-vdW and 0.29 (25%) in RPBE. In rev-vdW-DF2, all of them were too strong. RPBE's error is mostly that of NH₃ and two alkanes, which it binds too weakly or not at all. In rev-vdW-DF2, 7 differences between them of over 0.2 eV (0.61 on average) were 25% off, and 100% had the right sign. So rev-vdW-DF2 missed our pass mark (0.2 eV and 25%, with differences under 50% off and 85% right in sign). Trends between faces are barely tested. No measured case had a halogen, a precursor or a large ligand, or was on Mo or a compound.", "That check is of clean faces. Among spectators only two values were checked, water's binding among O on Ru and CO's barrier to burning among O on Rh (with 0.44 of a layer, against the measured 0.5), and the mean absolute error was 0.18 eV (20% of the mean size) in rev-vdW-DF2, 0.33 (37%) in r²SCAN+rVV10, 0.18 (21%) in optB88-vdW and 0.27 (30%) in RPBE. These are too few for a pass.", "A lower arrangement may exist. A fragment that is no step's reactant has seldom had such a start.", "Of 161 random states and tops on covered faces, a search twice as long from another seed found one lower by over 0.1 eV for 29 (18%), by 1.12 eV at most, and only a higher one for 25. It found one for 1 of the 2 that had none.", "In 14 random cases with no spin in the narrower cells, VASP's r²SCAN+rVV10 gave the saddles' heights over their two ends within 0.008 eV of this program's on average (1.0% of their mean size), and 0.04 eV at worst."], "search": "The learned potential PET-MAD relaxed 32 starts. Another learned potential relaxed the lowest again, with more starts. DFT relaxed 4 of the proposed structures.", "reaction": "Cl(g) → Cl*", "its_energy_eV": {"covered": {"rev-vdW-DF2": -3.87, "r²SCAN+rVV10": -4.18, "optB88-vdW": -3.83, "RPBE": -3.37, "range": "0.81 eV, 21% of their mean size (0.35 eV without RPBE)", "signs": "agree"}, "clean": {"rev-vdW-DF2": -3.9, "r²SCAN+rVV10": -3.91, "optB88-vdW": -3.94, "RPBE": -3.58}}, "rise_from_the_clean_face_eV": {"rev-vdW-DF2": 0.03, "r²SCAN+rVV10": -0.27, "optB88-vdW": 0.1, "RPBE": 0.21, "range": "0.48 eV, 315% of their mean size (0.37 eV without RPBE)", "signs": "differ"}, "in_rev-vdW-DF2": {"bonded": "Cl to 3 Cu", "bonded_on_the_clean_face": "Cl to 1 Al", "bonds_to_the_slab_Å": {"Cl1–Cu(l)": [2.31, 2.33, 2.49]}, "bader_charge_e": "not given, as its basins were doubtful", "work_function_eV": {"the_layer_alone": 4.69, "with_it": 4.79}, "wavenumbers_cm-1": "79 144 222", "structure_Å": "Cl1 0.00 0.00 3.71; Cu(l) 1.01 1.35 2.14; Cu(l) -0.92 -0.15 1.40; Cu(l) 1.08 -1.60 2.41"}, "doubts": ["Some of these results are doubtful; see the notes after them."], "notes_on_the_results": {"doubts": ["Cl* moves distant atoms of the slab or the layer by up to 1.59 Å, so its energy may include a change of the face itself.", "The layer itself may not last. In rev-vdW-DF2 a structure of it in which one of the slab's atoms left its site lay 0.98 eV lower, and was set aside."]}, "run_times": ["a search for a fragment's layers with the learned potential PET-MAD (123 atoms): 3,510 s on 16 vCPUs (AMD EPYC).", "anneals by molecular dynamics, and relaxations with a learned potential, and not DFT (120 atoms): 101 s on one shared H100.", "relaxations with a learned potential, and not DFT, 2 runs (120 to 121 atoms): 2 to 7 s each on one shared H100.", "rev-vdW-DF2 relaxation of a slab in our DFT code, 8 runs (120 to 121 atoms): 137 to 551 s each on 32 vCPUs (AMD EPYC, Intel Xeon).", "rev-vdW-DF2 single point on a slab in our DFT code, with a search for lower electronic states, 6 runs (120 to 121 atoms): 57 to 1,249 s each on 16 vCPUs (AMD EPYC, Intel Xeon).", "a search for a fragment's poses with the learned potential PET-MAD (121 atoms): 232 s on 16 vCPUs (Intel Xeon).", "r²SCAN+rVV10 single point on a slab in our DFT code, with a search for lower electronic states, 3 runs (120 to 121 atoms): 234 to 364 s each on 16 vCPUs (AMD EPYC).", "optB88-vdW single point on a slab in our DFT code, with a search for lower electronic states, 3 runs (120 to 121 atoms): 53 to 92 s each on 16 vCPUs (AMD EPYC).", "RPBE single point on a slab in our DFT code, with a search for lower electronic states, 3 runs (120 to 121 atoms): 44 to 189 s each on 16 vCPUs (AMD EPYC, Intel Xeon).", "rev-vdW-DF2 force constants of an adsorbate by finite differences in our DFT code (121 atoms): 188 s on 16 vCPUs (AMD EPYC).", "rev-vdW-DF2 relaxation of a slab in our DFT code (120 atoms): 127 s on 16 vCPUs (AMD EPYC)."]}